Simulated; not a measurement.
{"formula": "MnVI6", "space_group": "C2/m", "property": "orbital make-up of the electronic states", "method": {"name": "r²SCAN+U+rVV10 (U = 1.7 eV on Mn and 1 eV on V), with Löwdin's projections of the states", "program": "our DFT code", "known_error": "In our tests on eleven compounds of Cr to Ni, VASP's U, which acts on other orbitals than our DFT code's, gave the d states 1 to 9 points more of the valence edge, in one made the lowest empty state another band's, and moved the d states' centre up by up to 0.4 eV and the anion's p down by up to 0.6 in the five where those were compared, while another choice of orbitals often changes a share by 10 to 60% of itself."}, "notes": ["Our DFT code projects the states on free atoms' orbitals, made orthogonal by Löwdin's method, and our own script averages over energy, so counts and shares are approximate.", "A shell's centre is the mean energy of the middle 80% of its filled states, over all its element's atoms, and its marks are the means around their 10% and 90% points. Its count includes its share of the bonds, so a formally empty shell has one too.", "Energies are from the Fermi level, and states are counted down to −12 eV, or −17 for V 3d and I 5p. A shell may have gaps between its marks, so its centre is a mean and needn't be a level. Weight in a distant band can pull a mark far out, and the centre too.", "The U lowers the filled states of the shell that it acts on and raises the empty ones, so these figures depend on its size.", "Densities of states are of both spins, and are converged to about 5%, except beside narrow peaks and in dips. Those at the Fermi level are averaged over about 0.1 eV, so beside a steep edge they take in its tail.", "The rest of the states lies in shells that aren't named, such as most elements' outer s, or in no orbital, as between the atoms. Most metals' empty p shells aren't projected on, so their neighbours' counts and shares take in part of that weight.", "These states are calculated without spin–orbit coupling, which would split I 5p.", "The remaining notes are on the crystal's structure and ground state.", "r²SCAN+U+rVV10 can choose the wrong magnetic order, or give one to a crystal that really has none."], "caution": "The crystal's structure or ground state is in some doubt; see the notes after the results.", "values": {"filled_shells": {"Mn 3d": {"electrons_per_atom": 5.3, "centre_eV": -4.03, "lower_mark_eV": -4.6, "upper_mark_eV": -1.9}, "V 3d": {"electrons_per_atom": 3.6, "centre_eV": -1.77, "lower_mark_eV": -3.5, "upper_mark_eV": -0.5}, "I 5p": {"electrons_per_atom": 5.3, "centre_eV": -1.9, "lower_mark_eV": -3.7, "upper_mark_eV": -0.4}}, "states_at_the_fermi_level_per_eV_per_atom": 0.73, "mean_states_per_eV_per_atom_in_ranges_from_the_fermi_level": {"−1.5 to 0 eV": 1.24, "−0.3 to 0 eV": 1.26, "0 to 0.3 eV": 0.39, "0 to 1.5 eV": 0.17}, "shares_at_the_fermi_level_percent": {"I 5p": 87, "V 3d": 6, "Mn 3d": 5, "the rest": 1}, "states_at_the_fermi_level_per_eV_per_atom_of_its_element": {"Mn 3d": 0.31, "V 3d": 0.38, "I 5p": 0.85}}, "structure": {"cell": {"a": 7.009, "b": 11.914, "c": 6.79, "beta": 91.72}, "sites": [["Mn", "2a", 0, 0, 0], ["V", "2c", 0, 0, 0.5], ["I", "4i", 0.3194, 0, 0.756], ["I", "8j", 0.1586, 0.1617, 0.2645]], "relaxed_in": "r²SCAN+U+rVV10 (U = 1.7 eV on Mn and 1 eV on V)", "starting_structure": "a calculated one from the Alexandria database"}, "ground_state": {"method": "r²SCAN+U+rVV10", "program": "our DFT code", "energy_above_hull_meV_per_atom": 88, "magnetic_order": "ferromagnetic"}, "notes_on_the_results": {"notes": ["Within 1.5 eV of the Fermi level the density of states, per eV and atom and averaged over about 0.1 eV, is highest (1.54) at −0.70 eV. Within 1.5 eV of the Fermi level it is lowest (0.000) at +1.45 eV.", "The remaining notes are on the crystal's structure and ground state.", "The crystal's relaxation moved far from the starting structure.", "The electrons with a U may settle in several states, and this is the lowest that a search found in this cell.", "The crystal comes out as a metal with its U, which suits insulators: a U favours moments, and an order of charges or orbitals that would open a gap can be missed."]}, "run_times": {"this_property": ["Our DFT code, r²SCAN+U+rVV10 single point with density of states (8 atoms, 6×6×6 k-mesh, 1,210-point k-mesh for the density of states, spin-polarised): 66 s on 16 vCPUs (AMD EPYC)."]}}